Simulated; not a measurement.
{"formula": "InAlN2", "space_group": "Pmc2_1", "property": "a calculation that gave no result", "of": {"calculation": "a search for hops in a learned potential", "settings": {"ion": "Al", "by": "vacancy"}}, "method": {"name": "a search for hops in a learned potential, for the crystal as relaxed in r²SCAN", "program": "UPET 0.3.1, and the DFT code"}, "notes": ["The remaining notes are on the crystal's structure and ground state.", "The gap in r²SCAN is typically 20 to 30% too narrow, by our tests."], "structure": {"cell": {"a": 3.294, "b": 5.771, "c": 5.372}, "sites": [["In", "2a", 0, 0.176, 0], ["Al", "2b", 0.5, 0.3394, 0.4984], ["N", "2a", 0, 0.1893, 0.5937], ["N", "2b", 0.5, 0.3659, 0.1484]], "relaxed_in": "r²SCAN", "starting_structure": "an ordered model of a disordered alloy, made by putting other elements into a structure from the Materials Project or the Crystallography Open Database and relaxing it with the learned potential PET-OMat"}, "ground_state": {"method": "r²SCAN", "program": "dft", "energy_above_hull_meV_per_atom": 39, "magnetic_order": "none"}, "notes_on_the_results": {"notes": ["No barrier is given for Al by vacancies, since the search in the learned potential failed to reach the saddle of a hop that may decide the barrier, and a second search, in PET-OMat, gave no sound path either. So DFT had no sound path to calculate. The search ran in the learned potential PET-MAD, in a supercell of 64 atoms that repeats every 10.3 Å, with the crystal's lattice held. The vacancy and its saddles were then relaxed again in a cell of 256 atoms (15.8 Å), whose energies are given. The potential has no notion of charge. Energies are counted from the vacancy's lowest form. The lowest hops are one of 3.29 Å along a, with its saddle at 2.23 eV; one of 3.26 Å in the bc plane, at 3.19 eV. Of 7 candidate hops, 2 were followed to a saddle. As the potential relaxes them, without DFT, the hops that it followed to a saddle cross the crystal along a at 2.23 eV, which is at best an upper limit. That figure doesn't count as a value. Halfway along, and roughly relaxed by the potential in the smaller cell, one hop whose saddle wasn't reached lies at 2.09 eV. The search broke down there, so that is no result. Its band had its highest image at 49.04 eV when given up, which is no result either. The search was then repeated with PET-OMat as the potential. As the potential relaxes them, without DFT, the hops that it followed to a saddle cross the crystal along a at 1.92 eV, which is at best an upper limit. That figure doesn't count as a value. Halfway along, and roughly relaxed by the potential in the smaller cell, one hop whose saddle wasn't reached lies at 1.27 eV. The search broke down there, so that is no result. Its band had its highest image at 31.27 eV when given up, which is no result either. Every barrier, place, length and energy here, but the perfect crystal's, comes from structures that the learned potential relaxed and DFT didn't. Fixed settings of the search for hops, unless a run says otherwise: BFGS relaxes the defect's forms to 0.015 eV/Å or for 150 steps, whichever comes first. A band starts with 5 to 9 images between its ends, and has springs of 1 eV/Å² and the improved tangent. FIRE moves it to 0.3 eV/Å or for 25 steps, and then, with its top image climbing and looser limits for the others, to 0.04 eV/Å or for 80 steps. A band that passes a resting place is split there. A top image that hasn't settled is then moved on its own, by BFGS. A hop is given up if its ends relax to other places, if over 0.12 eV/Å is left on its top image, or if an atom jumps over 2.2 Å between images. In a larger cell BFGS relaxes each form and saddle to 0.01 eV/Å or for 110 steps, with a saddle kept from moving along its band. Any band still running 120 minutes into the search is stopped, and so is any relaxation at 180 minutes. Within one search, any second potential only recalculates the energies, with no atom moved, and its figures aren't given here.", "The remaining notes are on the crystal's structure and ground state.", "Another structure of this formula, one from the Materials Project in space group Pna2_1, lies 26 meV per atom below the crystal."]}, "run_times": {"this_calculation": ["The learned potential PET-MAD, relaxations and nudged elastic bands for a vacancy's hops (63 atoms, at least 2 paths, minima and saddles relaxed again with 255 atoms): 21 min on 16 vCPUs (AMD EPYC).", "The learned potential PET-OMat, relaxations and nudged elastic bands for a vacancy's hops (63 atoms, at least 2 paths, minima and saddles relaxed again with 255 atoms): 10 min on 16 vCPUs (Intel Xeon).", "Together these used 8.2 vCPU-hours."]}}